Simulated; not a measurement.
{"formula": "Cu2HgSnTe4", "space_group": "I-42m", "property": "dilute substitutional solute", "of": {"solute": "Ta"}, "method": {"name": "r²SCAN+rVV10 supercell, relaxed in a fixed cell and corrected for its strain", "program": "dft", "known_error": "In pure non-magnetic metals, plain r²SCAN missed 22 measured heats of solution by 0.13 eV on average and up to 0.5, 32 changes of volume by 0.6 Å³ and up to 3.8, with transition metals' the worst, and 18 bindings with a vacancy by 0.07 eV and up to 0.2, and all three heats at saturation were 0.3 to 0.7 eV too high; no compound was checked."}, "notes": ["One atom of Ta took the place of one of Sn or Hg or Cu or Te in a supercell of 48 atoms that repeats every 11.6 Å, and the atoms were relaxed in the fixed cell. Each of four unlike sites was calculated.", "The values leave out spin–orbit coupling.", "The remaining notes are on the crystal's structure and ground state.", "r²SCAN+rVV10 puts Cu's and Ag's filled d levels too high, so such a compound's gap is typically 0.6 to 1.1 eV too narrow, and can close."], "caution": "Some of these results are doubtful; see the notes after them.", "values": {"replaces": "Sn", "heat_of_solution_from_its_element_eV": 0.55, "chemical_potential_of_the_replaced_atom_for_that_heat_from_its_element_eV": -0.5, "heat_of_solution_at_saturation_eV": 2.18, "change_of_volume_Å3_per_solute_atom": -5.9, "solute_moment_μB": 0.5}, "structure": {"cell": {"a": 6.22, "c": 12.295}, "sites": [["Cu", "4d", 0, 0.5, 0.25], ["Hg", "2a", 0, 0, 0], ["Sn", "2b", 0, 0, 0.5], ["Te", "8i", 0.2476, 0.2476, 0.3574]], "relaxed_in": "r²SCAN+rVV10", "starting_structure": "a calculated one from the Materials Project"}, "ground_state": {"method": "r²SCAN+rVV10", "program": "dft", "energy_above_hull_meV_per_atom": 2, "magnetic_order": "none"}, "notes_on_the_results": {"notes": ["Its heat of solution on Sn is 0.55 eV, counted from bcc Ta (space group Im-3m). That is for the growth of the host that favours the solute most, with a chemical potential, counted from the element at 0 K, of −0.50 eV for Sn, in equilibrium with solid SnTe from the Materials Project and solid Sn₄Te₅ (structure by analogy). The heat would be 1.39 eV on Hg, 1.98 eV on Cu and 3.36 eV on Te, in the growth that favours each. So those differences needn't be site preferences. The Ta prefers the site of Sn to that of Hg by 0.84 eV where the host is grown poorest in Sn or Hg or Cu or Te. At saturation the heat on Sn is 2.18 eV, with chemical potentials, counted from the elements at 0 K, of −1.63 eV for Ta and −0.50 eV for Sn, in equilibrium with solid SnTe from the Materials Project, solid Cu₅Sn₂Te₇ from the Materials Project and solid Cu₃TaTe₄ from the Materials Project. The higher the heat at saturation, the less dissolves.", "With the Ta on Sn, relaxing moves the nearest atoms: 4 Te by 0.14 Å inwards. The Ta stays on the site, and as nearest neighbours has 4 Te at 2.65 Å. By the cell's stress and the host's bulk modulus, each atom of Ta would shrink the crystal by 5.9 Å³, or 20% of a mean atom's volume. The Ta has a moment of 0.46 μB. A real solute's may fluctuate or be screened, which this calculation can't show, and its size and heat depend on it. The cell has a net moment of 0.87 μB, along the solute's.", "On Hg the Ta would change the volume by +3.8 Å³, has next to no moment, and has 4 Te at 2.64 Å. On Cu it would change the volume by +25.9 Å³, has a moment of 0.53 μB, and has 4 Te at 2.65 Å. On Te it would change the volume by −39.4 Å³, ends 1.23 Å off the site, has next to no moment, and has 2 Cu at 2.64 Å, 4 Te at 2.84 to 3.07 Å, 1 Hg at 2.88 Å and 1 Sn at 3.02 Å.", "No site between the atoms was calculated. Each cell was relaxed again after the Ta had been pushed 0.3 Å off its place, so that no symmetry could hold it. That gained no more than 0.02 eV. A lower form may still have been missed. Zero-point motion and the entropy of vibrations are left out.", "Only the neutral solute was calculated. The host's bands only touch or overlap slightly, so the real crystal may have a gap, and a charged solute may then cost less."]}, "run_times": {"this_property": ["Choice of a supercell: 3 s on 16 vCPUs (Intel Xeon).", "r²SCAN+rVV10 single point (8 atoms, 720 k-points): 59 s on 16 vCPUs (AMD EPYC).", "r²SCAN+rVV10 single point, 10 runs: from 47 s (8 atoms, 720 k-points) to 12 min (48 atoms, 120 k-points, spin-polarised) on 16 vCPUs, summing to 39 min.", "r²SCAN+rVV10 relaxation in a fixed cell, 14 runs (48 atoms, 12 k-points): from 51 s (4 steps) to 7.5 min (36 steps) on 16 vCPUs (AMD EPYC), summing to 30 min.", "Together these used 18 vCPU-hours.", "Its runs, timed or not, include those on the perfect crystal, but not any shared ones behind its elements' energies and its competing phases."]}}